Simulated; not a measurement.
{"formula": "LaAgSb2", "space_group": "P4/nmm", "property": "orbital make-up of the electronic states", "method": {"name": "r²SCAN+rVV10, with Löwdin's projections of the states", "program": "our DFT code", "known_error": "In our tests on 61 crystals, our DFT code and VASP agreed within 0.05 eV on a centre and 1 point on a share nine times in ten, but another choice of orbitals often changes a share by 10 to 60% of itself, and typically moves a centre by 0.1 eV, or by 0.3 for an early metal's d and 0.7 for a metal's p."}, "notes": ["Our DFT code projects the states on free atoms' orbitals, made orthogonal by Löwdin's method, and our own script averages over energy, so counts and shares are approximate.", "A shell's centre is the mean energy of the middle 80% of its filled states, over all its element's atoms, and its marks are the means around their 10% and 90% points. Its count includes its share of the bonds, so a formally empty shell has one too.", "Energies are from the Fermi level, and states are counted down to −12 eV, or −17 for La 5d, Sb 5s and Sb 5p. A shell may have gaps between its marks, so its centre is a mean and needn't be a level. Weight in a distant band can pull a mark far out, and the centre too.", "Densities of states are of both spins, and are converged to about 5%, except beside narrow peaks and in dips. Those at the Fermi level are averaged over about 0.1 eV, so beside a steep edge they take in its tail.", "The rest of the states lies in shells that aren't named, such as most elements' outer s, or in no orbital, as between the atoms. Most metals' empty p shells aren't projected on, so their neighbours' counts and shares take in part of that weight.", "The d shell of La is wide enough to take in part of the neighbours' states, so its weight in the filled states and at the Fermi level can be too high.", "The f shell of La is empty in the free atom, so its count is mixed in from other states, and its weight in the filled states and at the Fermi level depends much on the projection.", "These states are calculated without spin–orbit coupling, which would split Sb 5p."], "values": {"filled_shells": {"La 5d": {"electrons_per_atom": 2.2, "centre_eV": -2.45, "lower_mark_eV": null, "upper_mark_eV": -0.7}, "La 4f": {"electrons_per_atom": 0.2, "centre_eV": -1.33, "lower_mark_eV": -4.9, "upper_mark_eV": -0.3}, "Ag 4d": {"electrons_per_atom": 9.8, "centre_eV": -4.75, "lower_mark_eV": -5.4, "upper_mark_eV": -3.5}, "Sb 5s": {"electrons_per_atom": 1.6, "centre_eV": -9.13, "lower_mark_eV": -10.5, "upper_mark_eV": -5.0}, "Sb 5p": {"electrons_per_atom": 3.6, "centre_eV": -2.44, "lower_mark_eV": -5.4, "upper_mark_eV": -0.7}}, "states_at_the_fermi_level_per_eV_per_atom": 0.17, "mean_states_per_eV_per_atom_in_ranges_from_the_fermi_level": {"−1.5 to 0 eV": 0.62, "−0.3 to 0 eV": 0.28, "0 to 0.3 eV": 0.19, "0 to 1.5 eV": 0.19}, "shares_at_the_fermi_level_percent": {"Sb 5p": 61, "La 5d": 18, "La 4f": 7, "Sb 5s": 5, "Ag 4d": 5, "the rest": 4}, "states_at_the_fermi_level_per_eV_per_atom_of_its_element": {"La 5d": 0.12, "La 4f": 0.048, "Ag 4d": 0.031, "Sb 5s": 0.018, "Sb 5p": 0.2}}, "structure": {"origin_choice": 2, "cell": {"a": 4.389, "c": 10.974}, "sites": [["La", "2c", 0.25, 0.25, 0.2612], ["Ag", "2a", 0.75, 0.25, 0], ["Sb", "2b", 0.75, 0.25, 0.5], ["Sb", "2c", 0.25, 0.25, 0.8319]], "relaxed_in": "r²SCAN+rVV10", "starting_structure": "a calculated one from the Materials Project"}, "ground_state": {"method": "r²SCAN+rVV10", "program": "our DFT code", "energy_above_hull_meV_per_atom": 0, "magnetic_order": "none"}, "notes_on_the_results": {"notes": ["Part of La 5d lies far down, among the s bands, which pull its lower mark down to −7.9 eV, so that isn't given as a value.", "Within 1.5 eV of the Fermi level the density of states, per eV and atom and averaged over about 0.1 eV, is highest (0.98) at −1.40 eV. It stays above half of that from −2.58 to −0.48 eV. Within 1.5 eV of the Fermi level it is lowest (0.13) at +0.50 eV."]}, "run_times": {"this_property": ["Our DFT code, r²SCAN+rVV10 single point with density of states (8 atoms, 256 k-points, 1,350-point k-mesh for the density of states): 14 s on 16 vCPUs (AMD EPYC)."]}}